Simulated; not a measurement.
{"formula": "Ba4SiP4", "space_group": "P-43n", "property": "band gap", "method": {"name": "HSE06, without phonons or spin–orbit coupling, but for the values that name the coupling", "program": "dft", "known_error": "In our tests on 150 semiconductors to which it gave 1 to 4 eV, HSE06 missed the measured gap by 0.3 eV on average, and was up to about 1 eV too narrow in ionic ones."}, "structure": {"cell": {"a": 13.02}, "sites": [["Ba", "8e", 0.1462, 0.1462, 0.1462], ["Ba", "24i", 0.093, 0.3538, 0.8668], ["Si", "2a", 0, 0, 0], ["Si", "6c", 0.25, 0.5, 0], ["P", "8e", 0.3984, 0.3984, 0.3984], ["P", "24i", 0.101, 0.3462, 0.6086]], "relaxed_in": "r²SCAN+rVV10", "starting_structure": "a calculated one from the Materials Project"}, "values": {"band_gap_eV": 1.75, "gap_type": "direct", "valence_top_at": "Γ", "conduction_bottom_at": "Γ", "least_direct_gap_eV": 1.75, "band_gap_with_spin_orbit_eV": 1.73}, "ground_state": {"method": "r²SCAN+rVV10", "program": "dft", "energy_above_hull_meV_per_atom": 0, "band_gap_eV": 1.31, "magnetic_order": "none"}, "notes_on_the_results": {"notes": ["The gap with spin–orbit coupling is HSE06's, less the 0.02 eV that the coupling takes from the gap in r²SCAN on this structure."]}, "run_times": {"this_property": ["HSE06 single point (72 atoms, 4 k-points): 38 s on 32 vCPUs (AMD EPYC).", "r²SCAN single point (72 atoms, 4 k-points): 44 s on 4 vCPUs (AMD EPYC).", "r²SCAN single point (72 atoms, 3×3×3 k-mesh): 32 s on 16 vCPUs (AMD EPYC).", "r²SCAN single point with band energies, 2 runs (72 atoms, 4 k-points): 21 s (bands at 2 k-points) and 34 s (bands at 6 k-points) on 16 vCPUs (AMD EPYC).", "r²SCAN+SOC single point with band energies (72 atoms, 4 k-points, with a search for the band edges over many further k-points): 15 min on 16 vCPUs (AMD EPYC).", "Together these used 4.8 vCPU-hours.", "Of these, the runs added for a study of the band edges with spin–orbit coupling (methods run: r²SCAN, r²SCAN+SOC) used 4.4 vCPU-hours.", "A calculation may also rest on runs that weren't added for it."]}}